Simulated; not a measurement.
{"series": "Competing phases: rutile TiO₂ with 1 M for Ti and 2 Ta for Ti in 16 formula units, in the lowest arrangement found, stress-free", "what_changes": "M", "about": "These values are gathered from the members' own records, and the series may have further members that aren't given here. A pair of members is compared in the methods that have both. The methods disagree on it if two put it in opposite orders, each by more than any stated margin, and it's otherwise too close to tell if one is within that margin. Signs are counted likewise. A percentage is null where the mean size is within the margin. Agreement between methods doesn't show that they're right.", "quantities": [{"quantity": "the anatase phase's energy over the rutile one's, in meV per formula unit", "methods_and_checks": ["DFT in VASP at 0 K, in small ordered cells, from structures that the learned potential PET-MAD proposed. Each functional has its own relaxations, but for HSE06, which is on the r²SCAN+rVV10 structures. Of the checks against measurements that bear on such cells, r²SCAN+rVV10 passed none and missed 1, as the members' records say. A doped cell is one arrangement in one shape of cell, either of which can decide the sign of a change. Every method here puts undoped anatase, brookite and α-PbO₂-type TiO₂ below rutile, though all three are measured to lie above it."], "members": [{"member": "Ba", "note": "As the cell repeats, its added Ta and Ba atoms form endless rows of sites under 4.7 Å apart. The rutile cell is partly rebuilt, since its framework has 1 bond that the ideal phase lacks. ", "r²SCAN+rVV10": -53.1, "PBEsol": -103.3, "LDA": -73.5, "HSE06": -148.6}, {"member": "Be", "note": "The rutile cell is partly rebuilt, since its framework has 1 bond that the ideal phase lacks. ", "r²SCAN+rVV10": 36.6, "PBEsol": -13.8, "LDA": 11.7, "HSE06": -43.3}, {"member": "Ca", "note": "As the cell repeats, its added Ca and Ta atoms form endless rows of sites under 4.7 Å apart. ", "r²SCAN+rVV10": 17.6, "PBEsol": -42.9, "LDA": -13.5, "HSE06": -73.7}, {"member": "Mg", "r²SCAN+rVV10": 10.8, "PBEsol": -47.7, "LDA": -19.4, "HSE06": -79.8}, {"member": "Pb", "note": "As the cell repeats, its added Ta and Pb atoms form endless rows of sites under 4.7 Å apart. ", "r²SCAN+rVV10": -3.2, "PBEsol": -63.1, "LDA": -24.3, "HSE06": -111.2}, {"member": "Sr", "note": "As the cell repeats, its added Sr and Ta atoms form endless rows of sites under 4.7 Å apart. ", "r²SCAN+rVV10": -5.3, "PBEsol": -65.1, "LDA": -28.9, "HSE06": -106.8}, {"member": "Zn", "r²SCAN+rVV10": 17.5, "PBEsol": -42.7, "LDA": -14.0, "HSE06": -76.6}], "agreement": {"margin": 1.5, "all methods": {"on_each_member's_sign": {"agree": 3, "disagree": 4}, "on_each_pair's_order": {"agree": 19, "disagree": 1, "too_close_to_tell": 1}}, "PBEsol against r²SCAN+rVV10": {"on_each_member's_sign": {"agree": 3, "disagree": 4}, "on_each_pair's_order": {"agree": 20, "disagree": 0, "too_close_to_tell": 1}, "mean_difference": -57.1, "mean_absolute_difference_as_percent_of_the_mean_size": 277.2, "mean_absolute_difference_in_changes_between_members_as_percent_of_their_mean_size": 15.5}, "LDA against r²SCAN+rVV10": {"on_each_member's_sign": {"agree": 4, "disagree": 3}, "on_each_pair's_order": {"agree": 20, "disagree": 0, "too_close_to_tell": 1}, "mean_difference": -26.1, "mean_absolute_difference_as_percent_of_the_mean_size": 126.9, "mean_absolute_difference_in_changes_between_members_as_percent_of_their_mean_size": 17.8}, "HSE06 against r²SCAN+rVV10": {"on_each_member's_sign": {"agree": 3, "disagree": 4}, "on_each_pair's_order": {"agree": 19, "disagree": 1, "too_close_to_tell": 1}, "mean_difference": -94.4, "mean_absolute_difference_as_percent_of_the_mean_size": 458.6, "mean_absolute_difference_in_changes_between_members_as_percent_of_their_mean_size": 32.9}}}, {"quantity": "the α-PbO₂-type phase's energy over the rutile one's, in meV per formula unit", "methods_and_checks": ["DFT in VASP at 0 K, in small ordered cells, from structures that the learned potential PET-MAD proposed. Each functional has its own relaxations, but for HSE06, which is on the r²SCAN+rVV10 structures. Of the checks against measurements that bear on such cells, r²SCAN+rVV10 passed none and missed 1, as the members' records say. A doped cell is one arrangement in one shape of cell, either of which can decide the sign of a change. Every method here puts undoped anatase, brookite and α-PbO₂-type TiO₂ below rutile, though all three are measured to lie above it."], "members": [{"member": "Ba", "note": "As the cell repeats, its added Ta and Ba atoms form endless rows of sites under 4.7 Å apart. The rutile cell is partly rebuilt, since its framework has 1 bond that the ideal phase lacks. The α-PbO₂-type cell is partly rebuilt, since its framework has 4 bonds that the ideal phase lacks.", "r²SCAN+rVV10": -93.6, "PBEsol": -79.6, "LDA": -106.6, "HSE06": -63.9}, {"member": "Be", "note": "The rutile cell is partly rebuilt, since its framework has 1 bond that the ideal phase lacks. The α-PbO₂-type cell is partly rebuilt, since its framework has 1 bond that the ideal phase lacks.", "r²SCAN+rVV10": -9.7, "PBEsol": -3.3, "LDA": -12.9, "HSE06": 12.8}, {"member": "Ca", "note": "As the cell repeats, its added Ca and Ta atoms form endless rows of sites under 4.7 Å apart. ", "r²SCAN+rVV10": -42.4, "PBEsol": -35.3, "LDA": -43.2, "HSE06": -26.5}, {"member": "Mg", "r²SCAN+rVV10": -23.9, "PBEsol": -19.5, "LDA": -26.5, "HSE06": -7.6}, {"member": "Pb", "note": "As the cell repeats, its added Ta and Pb atoms form endless rows of sites under 4.7 Å apart. The α-PbO₂-type cell is partly rebuilt, since its framework has 3 bonds that the ideal phase lacks.", "r²SCAN+rVV10": -60.8, "PBEsol": -51.3, "LDA": -64.4, "HSE06": -40.5}, {"member": "Sr", "note": "As the cell repeats, its added Sr and Ta atoms form endless rows of sites under 4.7 Å apart. The α-PbO₂-type cell is partly rebuilt, since its framework has 4 bonds that the ideal phase lacks. ", "r²SCAN+rVV10": -67.8, "PBEsol": -59.2, "LDA": -81.3, "HSE06": -41.9}, {"member": "Zn", "r²SCAN+rVV10": -27.0, "PBEsol": -21.6, "LDA": -28.5, "HSE06": -10.8}], "agreement": {"margin": 1.5, "all methods": {"on_each_member's_sign": {"agree": 6, "disagree": 1}, "on_each_pair's_order": {"agree": 20, "disagree": 0, "too_close_to_tell": 1}}, "PBEsol against r²SCAN+rVV10": {"on_each_member's_sign": {"agree": 7, "disagree": 0}, "on_each_pair's_order": {"agree": 21, "disagree": 0}, "mean_difference": 7.91, "mean_absolute_difference_as_percent_of_the_mean_size": 17.0, "mean_absolute_difference_in_changes_between_members_as_percent_of_their_mean_size": 10.5}, "LDA against r²SCAN+rVV10": {"on_each_member's_sign": {"agree": 7, "disagree": 0}, "on_each_pair's_order": {"agree": 21, "disagree": 0}, "mean_difference": -5.46, "mean_absolute_difference_as_percent_of_the_mean_size": 11.7, "mean_absolute_difference_in_changes_between_members_as_percent_of_their_mean_size": 16.6}, "HSE06 against r²SCAN+rVV10": {"on_each_member's_sign": {"agree": 6, "disagree": 1}, "on_each_pair's_order": {"agree": 20, "disagree": 0, "too_close_to_tell": 1}, "mean_difference": 21.0, "mean_absolute_difference_as_percent_of_the_mean_size": 45.1, "mean_absolute_difference_in_changes_between_members_as_percent_of_their_mean_size": 17.9}}}]}